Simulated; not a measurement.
{"series": "Ru(cymene)* (cymene is p-cymene, C10H14), on the clean faces of conductors", "what_changes": "the face", "about": "These values are gathered from the members' own records, and the series may have further members that aren't given here. A pair of members is compared in the methods that have both. The methods disagree on it if two put it in opposite orders, each by more than any stated margin, and it's otherwise too close to tell if one is within that margin. Signs are counted likewise. A percentage is null where the mean size is within the margin. Agreement between methods doesn't show that they're right.", "quantities": [{"quantity": "the energy of Ru(solid) + 10 CH4(g) → Ru(cymene)* + 13 H2(g), in eV", "methods_and_checks": ["Plane-wave PAW DFT. rev-vdW-DF2 made the structures and vibrations, from starts that learned potentials proposed, and r²SCAN+rVV10, optB88-vdW and RPBE are single points on those structures. optB88-vdW is close kin to rev-vdW-DF2, so their agreement shows little, and RPBE has no dispersion, so it binds large fragments too weakly. A star marks what is adsorbed. Each fragment is alone in its cell on a clean face, where a film that grows is crowded and rough. Energies are electronic, with no zero-point energy unless they say so. Against 9 binding energies of H, O and small molecules on Ru, Rh and Ir, derived from measurements, the mean absolute error was 0.33 eV (29% of the mean size) in rev-vdW-DF2, 0.49 (43%) in r²SCAN+rVV10, 0.33 (29%) in optB88-vdW and 0.29 (25%) in RPBE. In rev-vdW-DF2, all of them were too strong. RPBE's error is mostly that of NH₃ and two alkanes, which it binds too weakly or not at all. In rev-vdW-DF2, 7 differences between them of over 0.2 eV (0.61 on average) were 25% off, and 100% had the right sign. So rev-vdW-DF2 missed our pass mark (0.2 eV and 25%, with differences under 50% off and 85% right in sign). Trends between faces are barely tested. No measured case had a halogen, a precursor or a large ligand, or was on Mo or a compound. In all 26 whole reactions that were checked against tabulated enthalpies (of metal halides, carbonyls and RuO₄), all four methods put the way from the gaseous precursor to the film too far uphill, by a mean 1.6 to 1.9 eV a molecule (47% to 57% of the mean size). Their spread doesn't show this error, and how it's shared among the steps is unknown."], "members": [{"member": "Ru(0001)", "rev-vdW-DF2": 7.5, "r²SCAN+rVV10": 8.39, "optB88-vdW": 7.35, "RPBE": 10.37}, {"member": "Ru(10-11)", "rev-vdW-DF2": 6.75, "r²SCAN+rVV10": 7.59, "optB88-vdW": 6.64, "RPBE": 9.77}, {"member": "Ru(10-15)", "note": "It has a ring that lies on the slab, and holds its Ru by only one carbon, so it's well on the way to splitting.", "rev-vdW-DF2": 5.93, "r²SCAN+rVV10": 6.62, "optB88-vdW": 5.98, "RPBE": 9.62}], "agreement": {"margin": 0.05, "all methods but RPBE": {"on_each_member's_sign": {"agree": 3, "disagree": 0}, "on_each_pair's_order": {"agree": 3, "disagree": 0}}, "all methods": {"on_each_member's_sign": {"agree": 3, "disagree": 0}, "on_each_pair's_order": {"agree": 3, "disagree": 0}}, "r²SCAN+rVV10 against rev-vdW-DF2": {"on_each_member's_sign": {"agree": 3, "disagree": 0}, "on_each_pair's_order": {"agree": 3, "disagree": 0}, "mean_difference": 0.807, "mean_absolute_difference_as_percent_of_the_mean_size": 12.0, "mean_absolute_difference_in_changes_between_members_as_percent_of_their_mean_size": 12.7}, "optB88-vdW against rev-vdW-DF2": {"on_each_member's_sign": {"agree": 3, "disagree": 0}, "on_each_pair's_order": {"agree": 3, "disagree": 0}, "mean_difference": -0.07, "mean_absolute_difference_as_percent_of_the_mean_size": 1.5, "mean_absolute_difference_in_changes_between_members_as_percent_of_their_mean_size": 12.7}, "RPBE against rev-vdW-DF2": {"on_each_member's_sign": {"agree": 3, "disagree": 0}, "on_each_pair's_order": {"agree": 3, "disagree": 0}, "mean_difference": 3.19, "mean_absolute_difference_as_percent_of_the_mean_size": 47.5, "mean_absolute_difference_in_changes_between_members_as_percent_of_their_mean_size": 52.2}}}]}